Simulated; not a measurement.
{"formula": "Mg3Sn2", "space_group": "R-3c", "property": "electric field gradients and quadrupole couplings", "method": {"name": "r²SCAN", "program": "dft", "known_error": "In our tests on 74 crystals, 83 quadrupole couplings of various elements lay typically 10% from the measured ones, and within 25% four times in five, though small ones can be far off."}, "notes": ["The gradients are for atoms at rest. Vzz is the tensor's principal value of largest size. A coupling is the size of eQVzz/h, for the isotope's tabulated quadrupole moment Q (Stone, IAEA, INDC(NDS)-0833, 2021).", "Spin–orbit coupling is left out, which can move the gradients at and beside Sn. In our tests it moved some heavy elements' by next to nothing, and Bi's in Bi₂Se₃ by over half.", "The remaining notes are on the crystal's structure and ground state.", "r²SCAN puts grey tin, the reference for Sn, about 0.1 eV per atom too far below white tin, the metal (against the real difference in Mehl et al., arXiv:2010.07168). So a metal's formation energy can be about 0.1 eV too high for each Sn atom, as our fit to measured intermetallics also finds, with a wide scatter. That changes its energy above the hull only where elemental Sn is a competing phase."], "caution": "Some of these results are doubtful; see the notes after them.", "structure": {"cell": {"a": 7.992, "c": 13.614}, "sites": [["Mg", "18e", 0.2828, 0, 0.25], ["Sn", "12c", 0, 0, 0.1088]], "relaxed_in": "r²SCAN", "starting_structure": "a calculated one from the Alexandria database"}, "values": {"sites": {"Mg": {"Vzz_1e21_V_per_m2": 1.26, "asymmetry": 0.34, "Vzz_axis": "at 72° to its shortest bond (to Sn)", "isotope": "25Mg", "quadrupole_coupling_size_MHz": 6.07, "highest_NQR_line_MHz": 1.78}, "Sn": {"Vzz_1e21_V_per_m2": 19.8, "asymmetry": 0.0}}}, "ground_state": {"method": "r²SCAN", "program": "dft", "energy_above_hull_meV_per_atom": 86, "magnetic_order": "none"}, "notes_on_the_results": {"notes": ["At Sn, a coarser mesh of k-points may change the gradient by up to a quarter, or by 0.04 × 10²¹ V/m² where it is small."]}, "run_times": {"this_property": ["r²SCAN single point with electric field gradients, 2 runs (10 atoms): 9 s (704 k-points) and 14 s (1,944 k-points) on 16 vCPUs (AMD EPYC)."]}}